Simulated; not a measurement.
{"formula": "NbBO4", "space_group": "I4_1/amd", "property": "large polarons", "method": {"name": "r²SCAN, by Fröhlich's model and Feynman's solution of it, from the band masses, the Born charges and the vibrations at Γ", "program": "dft", "known_error": "In our tests on six simple semiconductors and halides, the electrons' coupling lay within 20% of the value that follows from measurements in five (listed by Devreese, arXiv:cond-mat/0004497) and was half of it in CuCl (whose measured phonon we took from memory), and holes, edges of d or f bands and compounds of Pb, Bi or Po weren't tested."}, "notes": ["Masses are in electron masses, at the polar phonons' energy from each band edge, and α is the Fröhlich coupling. The model leaves out short-range forces, which can trap a carrier whatever its α.", "Here k is in the reciprocal vectors of the cell that is given.", "The remaining notes are on the crystal's structure and ground state.", "In a wide-gap oxide of Ti, V, Nb, Ta, Mo or W, the gap in r²SCAN is typically 0 to 15% below the measured edge of absorption, by our tests."], "structure": {"origin_choice": 2, "cell": {"a": 6.238, "c": 5.474}, "sites": [["Nb", "4a", 0, 0.75, 0.125], ["B", "4b", 0, 0.25, 0.375], ["O", "16h", 0, 0.0719, 0.2]], "relaxed_in": "r²SCAN", "starting_structure": "a measured one from the Crystallography Open Database"}, "values": {"electron_frohlich_coupling": 3.54, "electron_polaron_binding_meV": null, "electron_polaron_mass_m_e": null, "hole_frohlich_coupling": 2.08, "hole_polaron_binding_meV": 210, "hole_polaron_mass_m_e": 3.0, "mean_longitudinal_polar_phonon_meV": 98}, "ground_state": {"method": "r²SCAN", "program": "dft", "energy_above_hull_meV_per_atom": 0, "magnetic_order": "none"}, "notes_on_the_results": {"notes": ["ε∞ is 5.47 and ε₀ is 16.8, and 1/ε∞ − 1/ε₀, as a mean over directions, is 0.123. The longitudinal polar modes that screen most lie between 50 and 138 meV.", "Electrons, at a point near k = (0.08, 0.08, 0): the conductivity mass is 5.3, and α uses ⟨√m⟩² = 5.7. Summed over the polar modes, α is 3.54, and with a mean phonon of 98 meV the length √(ħ/2mω) is 2.6 Å. The polaron is bound by 363 meV, and its mass is 12. The polaron's binding and mass count as no value, and α is rough, since the length is too short for a model that treats the crystal as a continuum.", "Holes, at a point near k = (0, 0, 0.21): the conductivity mass is 1.9, and α uses ⟨√m⟩² = 2.0. Summed over the polar modes, α is 2.08, and with a mean phonon of 98 meV the length √(ħ/2mω) is 4.4 Å. That is only a few atomic spacings, so the model's values are rough, and the carrier may well trap itself and hop. The polaron is bound by 210 meV, and its mass is 3.0."]}, "run_times": {"this_property": ["r²SCAN DFPT Γ-point phonons, permittivity and Born charges with their ground state (12 atoms, 5×5×5 k-mesh, 6×6×6 k-mesh for the field's response in a reduced basis): 2.6 min on 16 vCPUs (AMD EPYC).", "r²SCAN single point with band energies, 3 runs (12 atoms, 5×5×5 k-mesh): from 2 s (bands at 1 k-point) to 5 s (bands at 92 k-points) on 4 vCPUs (AMD EPYC), summing to 10 s.", "Together these used 42 vCPU-minutes."]}}